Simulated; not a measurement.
{"formula": "GdInO3", "space_group": "Pnma", "property": "band gap", "method": {"name": "HSE06, without phonons or spin–orbit coupling", "program": "dft"}, "notes": ["HSE06 with spin–orbit coupling isn't set up here for magnets.", "Spin–orbit coupling, which is left out, may change this gap.", "The remaining notes are on the crystal's structure and ground state.", "r²SCAN can choose the wrong magnetic order, or give one to a crystal that really has none."], "caution": "The crystal's structure or ground state is in some doubt; see the notes after the results.", "values": {"band_gap_eV": 4.23, "gap_type": "direct", "valence_top_at": "Γ", "conduction_bottom_at": "Γ", "least_direct_gap_eV": 4.23, "band_gap_with_spin_orbit_eV": null}, "structure": {"cell": {"a": 5.863, "b": 8.125, "c": 5.542}, "sites": [["Gd", "4c", 0.0637, 0.25, 0.4786], ["In", "4a", 0, 0, 0], ["O", "4c", 0.4379, 0.25, 0.6361], ["O", "8d", 0.1919, 0.5704, 0.6879]], "relaxed_in": "r²SCAN", "starting_structure": "a guess, made by putting other elements into a known structure and scaling its cell"}, "ground_state": {"method": "r²SCAN", "program": "dft", "energy_above_hull_meV_per_atom": 26, "band_gap_eV": 3.38, "magnetic_order": "antiferromagnetic", "kind_of_order_is_decided_in_this_method": false}, "notes_on_the_results": {"notes": ["The remaining notes are on the crystal's structure and ground state.", "The crystal lies 26 meV per atom above another structure of this formula, a measured one (COD 7237332) in space group P6_3cm.", "The magnetic order is undecided, since the lowest states are too close to rank with confidence."], "on_the_method": {"known_error": "In our tests on crystals other than halides to which it gave 4 to 6 eV, HSE06 missed 14 measured band gaps by 0.4 eV on average, nearly always too narrow, and 28 edges of absorption by as much, either way."}}, "run_times": {"this_property": ["HSE06 single point with band energies (20 atoms, 24 k-points, bands at 5 k-points, spin-polarised): 65 s on 16 vCPUs (AMD EPYC)."]}}